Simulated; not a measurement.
{"formula": "NH6AsO4", "space_group": "I-42d", "property": "relaxed structure and ground state", "method": {"name": "rev-vdW-DF2", "program": "VASP 6.6.1", "in_general": "The crystal is relaxed with density functional theory in VASP, a plane-wave PAW code, using rev-vdW-DF2, a nonlocal van der Waals functional, with spin. DFT starts from a learned potential's guess (PET-MAD or PET-OMat) where that lies near the starting structure, and from the starting structure too where the guess goes far. A few collinear magnetic orders are tried wherever a moment survives, and the relaxation keeps the starting symmetry unless such an order lowers it. All this is at 0 K, for perfectly ordered crystals, without zero-point energy, spin–orbit coupling or a Hubbard U. VASP gives the energies, forces and stresses, and our own optimiser moves the atoms and the cell, with the stress corrected for the finite cutoff.", "caveats": ["In the real crystal, the H of each of the shortest hydrogen bonds lies in one of two places at random. Here it lies midway between them."]}, "structure": {"cell": {"a": 7.618, "c": 7.817}, "sites": [["N", "4a", 0, 0, 0], ["H", "8d", 0.3437, 0.25, 0.125], ["H", "16e", 0.0191, 0.6114, 0.325], ["As", "4b", 0, 0, 0.5], ["O", "16e", 0.0909, 0.6621, 0.8724]], "relaxed_in": "rev-vdW-DF2", "starting_structure": "a calculated one from the Materials Project", "before_relaxation": {"space_group": "I-42d", "cell": {"a": 7.633, "c": 8.01}, "sites": [["N", "4a", 0, 0, 0], ["H", "8d", 0.3428, 0.25, 0.125], ["H", "16e", 0.0155, 0.6114, 0.323], ["As", "4b", 0, 0, 0.5], ["O", "16e", 0.0913, 0.6644, 0.8693]]}}, "values": {"volume_Å3_per_atom": 9.45, "density_g_per_cm3": 2.33, "formation_energy_eV_per_atom": -0.909, "band_gap_eV": 4.24, "least_direct_gap_eV": 4.32, "magnetic_order": "none"}, "notes_on_the_results": {"notes": ["Relaxed NH₆AsO₄: space group I-42d, 24 atoms in the primitive cell, 9.45 Å³ per atom, 2.33 g/cm³", "Neighbours: N has 4 H at 1.04 Å. H1 has 2 O at 1.21 Å (176° apart). H2 has 1 N at 1.04 Å, and faces 1 O at 1.86 Å (N–H···O 157°). As has 4 O at 1.71 Å [AsO₄ tetrahedron]. O has 1 H at 1.21 Å and 1 As at 1.71 Å.", "Formation energy: −0.909 eV per atom, from N₂ molecules, H₂ molecules, grey As (space group R-3m) and O₂ molecules.", "Magnetism: no moments survive from a start with parallel spins.", "Band gap (rev-vdW-DF2): 4.24 eV, indirect, from a point near k = (0.4, 0.4, 0) to Γ. The least direct gap is 4.32 eV, at Γ. Here k is in the reciprocal axes of the conventional cell."]}, "run_times": {"this_calculation": ["VASP, rev-vdW-DF2 single point (24 atoms, 3×3×3 k-mesh, spin-polarised, light settings): 45 s on 32 vCPUs (AMD EPYC).", "The learned potential PET-OMat, finite-difference Hessian to precondition DFT's relaxation, 2 runs (24 atoms): 11 to 17 s each on 4 vCPUs (Intel Xeon).", "VASP, rev-vdW-DF2 relaxation, 2 runs (24 atoms): 90 s (3×3×3 k-mesh, 4 steps) and 2.7 min (5×5×5 k-mesh, 3 steps) on 32 vCPUs.", "VASP, rev-vdW-DF2 single point with band energies (24 atoms, 45 k-points, bands at 51 k-points): 67 s on 32 vCPUs (AMD EPYC).", "Together these used 3.3 vCPU-hours."]}}